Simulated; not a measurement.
{"material": "ZrOs₂ on 4H-SiC(0001)", "family": "contacts to silicon carbide", "design": {"semiconductor": "4H-SiC", "face": "(0001)", "contact": "ZrOs2"}, "name": "ZrOs₂ on 4H-SiC(0001)", "semiconductor": "4H-SiC", "semiconductor_face": "(0001)", "contact": "ZrOs2", "contact_structure": "relaxed from COD 1539255", "contact_space_group": "P6_3/mmc", "spin": "none, so any magnetic order is left out", "terminating_element": null, "segregated_element": null, "method": "Periodic cells of alternating semiconductor and contact, each with two interfaces and its own orientation of the contact, which takes the strain. The learned potential PET-MAD chose each cell's endings and arrangement. Our DFT code then relaxed all but the semiconductor's middle in r²SCAN (PAW, 480 eV). A barrier joins r²SCAN's Fermi level to the bulk's HSE06 band edges through the electrostatic potential in that middle, with spin–orbit coupling in the valence edge. It is the named face's, and the interface energy is the mean of that face's and the opposite one's. The interface energy is against the bulk semiconductor and the strained contact, whose strain energy is the learned potential's, at the chemical potentials given, which are in the middle of any range that is left free, and against the pure element for any added atoms. That with no reservoir has each cell at the potentials that favour it least, of those that the two crystals allow. A relaxation has settled once its forces are under 0.12 eV/Å and the next step promises under 0.03 eV, or once they are under 0.35 eV/Å and two steps have gained under 0.03 eV.", "check_against_measurements": {"summary": "This method failed its comparison with measurements on such contacts. Against 8 published barriers of cleanly laid or reacted contacts on bare 6H-SiC, it was 0.39 eV off (root mean square), and 0.18 eV too high on average. Seven more, on oxygen-covered 3C-SiC, were 0.71 eV too low. Over all 15, the difference between two contacts was 0.51 eV off, which is worse than the 0.41 eV of predicting none, and had the right sign in only 12 of 23 pairs that differ by 0.2 eV or more. Most compounds, and interface energies, are unchecked. The calculated gaps are 0.11 to 0.14 eV under the measured ones in Hara's thesis (Kyoto University). So these values are this method's, and aren't known to be a real contact's.", "properties": {}}, "notes": ["on this polar face the barrier is rough, as the potential's slope in the semiconductor's middle is followed in a straight line to the face", "every interface is clean and at 0 K; the search lets the outer 3 to 4 Å of each crystal mix, which for a reactive metal can take up most or all of the contact, as that may be only 11 Å thick", "the search is short and can miss the lowest arrangement, and the barriers have no image lowering or band bending", "the k-mesh is shifted to leave out the zone's centre, so states at a band's very edge aren't sampled; a negative barrier means that the Fermi level lies in the band, and its size is rough", "VASP supplied the band edges' small steps from the k-mesh to the true extrema, and the spin–orbit shift", "the search could add or remove outer atoms, so the element that meets the contact needn't be the one that usually ends this face"], "caution": "Some of these results are doubtful; see the notes after them.", "electron_barrier_eV": 1.06, "hole_barrier_eV": 2.08, "hse06_band_gap_eV": 3.14, "interface_energy_J_per_m2": 1.19, "interface_energy_with_no_reservoir_J_per_m2": 1.95, "values_are": "means over the cells", "cells_without_a_result": 0, "barrier_standard_error_eV": 0.27, "barrier_standard_error_is": "from the 0.27 eV by which such a contact's cells usually scatter", "chemical_potentials_against_the_elements_eV": {"Si": -0.36, "C": -0.36, "Zr": -0.65, "Os": -0.32}, "cells": [{"contact_face": "(0001)", "contact_strains_percent": [2.5, 2.5], "area_angstrom2": 24.6, "formula": "C24Os18Si27Zr11", "electron_barrier_eV": 1.06, "hole_barrier_eV": 2.08, "interface_energy_J_per_m2": 1.19, "rough_electron_barrier_at_the_opposite_face_eV": 2.66, "k_mesh": [6, 6, 1], "largest_force_eV_per_angstrom": 0.104, "relaxation_settled": true, "thickest_mixed_layer_angstrom": 1.6, "contact_atoms": 29, "contact_atoms_over_3.6_angstrom_from_the_semiconductors": 21, "structure_from_the_learned_potential": {"lattice_angstrom": [[0.0, 5.327, 0.0], [-4.614, -2.664, 0.0], [-2.226, -3.19, 42.639]], "species": ["Os", "Os", "Os", "Zr", "Os", "Zr", "Si", "Si", "Zr", "Os", "Si", "C", "C", "C", "Si", "Si", "Si", "C", "C", "C", "Si", "Si", "Si", "C", "C", "C", "Si", "Si", "Si", "C", "C", "C", "Si", "Si", "Si", "C", "C", "C", "Si", "Si", "Si", "C", "C", "C", "Si", "Si", "Si", "C", "C", "C", "Si", "Si", "Si", "C", "C", "C", "Si", "Si", "Si", "Zr", "Os", "Zr", "Os", "Os", "Os", "Zr", "Os", "Zr", "Os", "Os", "Os", "Zr", "Os", "Zr", "Os", "Os", "Os", "Zr", "Os", "Zr"], "cartesian_positions_angstrom": [[-3.859, 0.54, -15.301], [-1.665, 1.814, -15.298], [-1.651, -0.739, -15.284], [-3.946, -2.099, -13.796], [-0.822, 3.146, -13.191], [-2.388, 0.53, -12.622], [-2.437, 3.183, -11.449], [-0.051, 4.56, -11.445], [-0.088, 1.866, -10.33], [-2.975, 1.555, -9.852], [-1.788, -0.514, -9.674], [-4.615, -0.896, -7.932], [-1.542, 4.44, -7.845], [-3.07, 1.772, -7.792], [-4.617, 0.847, -7.285], [-3.112, -1.763, -7.268], [-1.504, 0.908, -7.248], [-1.53, 0.886, -5.337], [-3.077, -1.77, -5.348], [-4.62, 0.882, -5.355], [-4.612, -0.888, -4.73], [-1.537, 4.438, -4.735], [-3.077, 1.774, -4.742], [-4.614, -0.888, -2.836], [-1.538, 4.44, -2.836], [-3.076, 1.776, -2.836], [-3.076, 0.0, -2.205], [0.0, 0.0, -2.205], [-1.538, 2.664, -2.205], [-3.076, 0.0, -0.312], [0.0, 0.0, -0.312], [-1.538, 2.664, -0.312], [-4.614, -0.888, 0.312], [-1.538, 4.44, 0.312], [-3.076, 1.776, 0.312], [-4.614, -0.888, 2.199], [-1.538, 4.44, 2.199], [-3.076, 1.776, 2.199], [-1.538, 0.888, 2.83], [-3.076, -1.776, 2.83], [-4.614, 0.888, 2.83], [-1.54, 0.885, 4.73], [-3.077, -1.77, 4.73], [-4.608, 0.888, 4.73], [-4.624, -0.888, 5.348], [-1.53, 4.432, 5.349], [-3.071, 1.787, 5.348], [-0.018, 1.775, 7.245], [-1.525, 4.428, 7.246], [-3.069, 1.796, 7.244], [-3.075, 0.002, 7.787], [-4.613, 2.667, 7.878], [-1.538, 2.666, 7.93], [-3.076, 0.001, 9.618], [-4.613, 2.665, 9.803], [-1.538, 2.665, 9.91], [-1.599, -0.768, 10.437], [-3.147, 1.664, 10.436], [-4.48, -0.892, 10.439], [-1.542, 2.67, 12.423], [-3.082, 0.006, 12.536], [-4.617, 2.669, 13.153], [-0.028, 2.681, 14.751], [-2.31, 3.979, 14.752], [-2.298, 1.352, 14.751], [-0.008, 5.34, 16.25], [-3.084, 0.012, 16.894], [-1.544, 2.675, 17.395], [-1.468, 0.008, 18.953], [-3.888, -1.381, 18.954], [-3.882, 1.407, 18.954], [-1.543, 2.676, 20.488], [-3.083, 0.01, 21.051], [-0.005, 5.34, 21.606], [-2.279, 3.952, 23.147], [-2.284, 1.405, 23.146], [-0.078, 2.677, 23.146], [-0.008, 5.343, 24.683], [-3.087, 0.015, 25.242], [-1.546, 2.678, 25.789]]}, "structure_relaxed_in_r2scan": {"lattice_angstrom": [[0.0, 5.327, 0.0], [-4.614, -2.664, 0.0], [-2.204, -3.247, 42.649]], "species": ["Os", "Os", "Os", "Zr", "Os", "Zr", "Si", "Si", "Zr", "Os", "Si", "C", "C", "C", "Si", "Si", "Si", "C", "C", "C", "Si", "Si", "Si", "C", "C", "C", "Si", "Si", "Si", "C", "C", "C", "Si", "Si", "Si", "C", "C", "C", "Si", "Si", "Si", "C", "C", "C", "Si", "Si", "Si", "C", "C", "C", "Si", "Si", "Si", "C", "C", "C", "Si", "Si", "Si", "Zr", "Os", "Zr", "Os", "Os", "Os", "Zr", "Os", "Zr", "Os", "Os", "Os", "Zr", "Os", "Zr", "Os", "Os", "Os", "Zr", "Os", "Zr"], "cartesian_positions_angstrom": [[-3.894, 0.604, -15.341], [-1.7, 1.867, -15.353], [-1.678, -0.698, -15.298], [-3.998, -2.008, -13.779], [-0.882, 3.199, -13.23], [-2.422, 0.602, -12.694], [-2.441, 3.182, -11.424], [-0.078, 4.568, -11.45], [-0.066, 1.884, -10.317], [-3.013, 1.529, -9.843], [-1.792, -0.472, -9.639], [-4.611, -0.911, -7.919], [-1.527, 4.426, -7.844], [-3.045, 1.754, -7.81], [-4.602, 0.837, -7.273], [-3.099, -1.777, -7.264], [-1.498, 0.892, -7.219], [-1.523, 0.875, -5.327], [-3.072, -1.78, -5.35], [-4.609, 0.876, -5.356], [-4.606, -0.894, -4.726], [-1.53, 4.429, -4.731], [-3.07, 1.769, -4.735], [-4.614, -0.888, -2.836], [-1.538, 4.44, -2.836], [-3.076, 1.776, -2.836], [-3.076, 0.0, -2.205], [0.0, 0.0, -2.205], [-1.538, 2.664, -2.205], [-3.076, 0.0, -0.312], [0.0, 0.0, -0.312], [-1.538, 2.664, -0.312], [-4.614, -0.888, 0.312], [-1.538, 4.44, 0.312], [-3.076, 1.776, 0.312], [-4.614, -0.888, 2.199], [-1.538, 4.44, 2.199], [-3.076, 1.776, 2.199], [-1.538, 0.888, 2.83], [-3.076, -1.776, 2.83], [-4.614, 0.888, 2.83], [-1.542, 0.884, 4.732], [-3.077, -1.769, 4.732], [-4.608, 0.887, 4.732], [-4.625, -0.889, 5.347], [-1.53, 4.431, 5.347], [-3.071, 1.788, 5.346], [-0.017, 1.776, 7.246], [-1.528, 4.425, 7.246], [-3.068, 1.794, 7.245], [-3.075, 0.002, 7.792], [-4.614, 2.665, 7.877], [-1.538, 2.664, 7.932], [-3.076, 0.002, 9.623], [-4.613, 2.666, 9.784], [-1.538, 2.666, 9.916], [-1.591, -0.768, 10.443], [-3.151, 1.672, 10.444], [-4.485, -0.898, 10.444], [-1.537, 2.67, 12.425], [-3.074, 0.002, 12.528], [-4.618, 2.666, 13.202], [-0.013, 2.706, 14.738], [-2.342, 3.967, 14.742], [-2.271, 1.329, 14.742], [-0.003, 5.335, 16.284], [-3.076, 0.008, 16.888], [-1.543, 2.664, 17.396], [-1.473, 0.011, 18.946], [-3.876, -1.389, 18.95], [-3.899, 1.396, 18.94], [-1.552, 2.663, 20.484], [-3.095, 0.011, 21.053], [-0.009, 5.332, 21.582], [-2.279, 3.948, 23.138], [-2.281, 1.408, 23.132], [-0.082, 2.679, 23.136], [-0.008, 5.348, 24.66], [-3.09, 0.017, 25.231], [-1.552, 2.672, 25.792]]}}], "notes_on_the_results": {"notes": ["in its cell the two crystals have mixed, so the interface isn't abrupt: the barrier there is that of the mixed layer found, and not of the contact's own crystal and face, and the interface energy includes the heat of that reaction, as far as this thin cell and short search let it go", "the search could add or remove atoms at the chemical potentials given, as if from a reservoir, and the interface energy includes what that gained; had the two crystals been their only source, with pure elements left over, the same cells would give 1.95 J/m², or less if those elements reacted in turn"]}, "run_times": ["structure search with the learned potential PET-MAD (80 atoms): 473 s on 16 vCPUs (AMD EPYC).", "r²SCAN relaxation in our DFT code (80 atoms): 129 s on 16 vCPUs (AMD EPYC).", "r²SCAN single point in our DFT code (80 atoms): 293 s on 16 vCPUs (AMD EPYC)."]}